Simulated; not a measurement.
{"formula": "URh2B2C", "space_group": "I4/mmm", "property": "relaxed structure and formation energy", "method": {"name": "r²SCAN", "program": "dft", "known_error": "On compounds of Pa to Cm in our tests, with or without rVV10, it missed over 50 measured formation enthalpies by 0.07 to 0.08 eV per atom and 147 volumes by 2.2% on average."}, "notes": ["A learned potential took the relaxation's first steps, and DFT finished it. No distortion of lower symmetry was looked for, except any that an order of spins or orbitals brings, so the crystal may be unstable against one.", "The values with spin–orbit coupling rest on a further run, with no atom moved and the spins started along c. All the others leave it out. With Pa to Cm we haven't tested the coupling's effect on the formation energy against measurement, and it can differ much between functionals and between programs.", "The hull is built from a list of measured and predicted phases of these elements, in the same method. Most of those were relaxed by a learned potential and then loosely by DFT, which in a few left the potential's cell as it was.", "In our tests the cohesive energies of 22 transition metals missed by 0.4 eV per atom on average, and a compound carries its elements' errors in proportion.", "In our tests the cohesive energies of Th to Cm missed by up to 1 eV per atom.", "The states at the Fermi level are averaged over about 0.1 eV.", "Our list of phases has no other structure of this formula, so none was compared.", "A partly filled 5f shell has several states in r²SCAN, and a calculation can end in one that is up to 0.1 eV per atom above the lowest, with another gap and another ranking of the magnetic orders. In our tests, r²SCAN's volumes for metals with moments on uranium ran from 4% too small to 7% too large.", "The moments on uranium are the spins alone, without the orbital moment, which opposes the spin and is usually as large or larger. The real moments on uranium, and their order, may be quite different, and in many such metals they vanish.", "Uranium has no stable isotope, so this crystal is radioactive.", "r²SCAN can give a metal moments that are too large, or that the real one lacks, and can choose the wrong order."], "caution": "Some of these results are doubtful; see the notes after them.", "values": {"formation_energy_eV_per_atom": -0.565, "energy_above_hull_meV_per_atom": 0, "cohesive_energy_eV_per_atom": 6.62, "band_gap_eV": 0.0, "states_at_fermi_level_per_eV_per_atom": 0.27, "unenhanced_sommerfeld_coefficient_mJ_per_K2_per_mol_of_atoms": 0.64, "density_g_per_cm3": 10.73, "volume_Å3_per_atom": 12.32, "magnetic_order": "antiferromagnetic", "kind_of_order_is_decided_in_this_method": false, "net_moment_μB_per_formula_unit": 0.0, "formation_energy_with_spin_orbit_eV_per_atom": -0.567, "band_gap_with_spin_orbit_eV": 0.0, "states_at_fermi_level_with_spin_orbit_per_eV_per_atom": 0.3, "dimensions_of_bonding": 3, "is_polar": false, "nearest_neighbours_Å": {"B–C": 1.51, "Rh–B": 2.17, "U–C": 2.69}, "neighbours": {"U": "4 C at 2.69 Å, 10 B (8 at 3.08 and 2 at 3.60 Å), 8 Rh at 3.18 Å and 4 U at 3.81 Å", "Rh": "4 B at 2.17 Å, 4 Rh at 2.69 Å and 4 U at 3.18 Å [RhB₄ tetrahedron, angles 103 to 122°]", "B": "1 C at 1.51 Å and 4 Rh at 2.17 Å", "C": "2 B at 1.51 Å (180° apart) and 4 U at 2.69 Å"}, "lowest_mixture_of_other_formulas": [{"formula": "U2Rh6B", "space_group": "Fm-3m", "share_of_atoms": 0.462, "formation_energy_eV_per_atom": -0.739, "structure_is_from": "OQMD"}, {"formula": "UB4", "space_group": "P4/mbm", "share_of_atoms": 0.321, "formation_energy_eV_per_atom": -0.564, "structure_is_from": "the Materials Project"}, {"formula": "C", "share_of_atoms": 0.167}, {"formula": "RhB", "space_group": "P6_3/mmc", "share_of_atoms": 0.051, "formation_energy_eV_per_atom": -0.435, "structure_is_from": "the Materials Project"}], "energy_above_that_mixture_meV_per_atom": -21}, "structure": {"cell": {"a": 3.806, "c": 10.205}, "sites": [["U", "2a", 0, 0, 0], ["Rh", "4d", 0, 0.5, 0.25], ["B", "4e", 0, 0, 0.3523], ["C", "2b", 0, 0, 0.5]], "relaxed_in": "r²SCAN", "before_relaxation": {"source": "a calculated one from the Materials Project", "space_group": "I4/mmm", "cell": {"a": 3.796, "c": 10.285}, "sites": [["U", "2a", 0, 0, 0], ["Rh", "4d", 0, 0.5, 0.25], ["B", "4e", 0, 0, 0.3534], ["C", "2b", 0, 0, 0.5]]}}, "notes_on_the_results": {"notes": ["Through its 4 C, U shares edges with 4 U, and corners with 4 U (U–C–U 180°). That count leaves out Rh and B.", "The formation energy is relative to α-U, fcc Rh, α-rhombohedral B and graphite.", "The relaxed crystal is itself among the listed phases, one from the Materials Project, and the Materials Project or the COD lists a sample in its space group.", "The magnetic order is undecided, since the lowest states are too close to rank with confidence.", "In its magnetic order, a distortion strains the crystal by up to 0.9% and shifts atoms by up to 0.01 Å, which is averaged out in the structure that is given.", "Its electrons could fill whole bands, but these overlap the next by at least 0.98 eV. DFT can miss strong correlation in the 5f bands of uranium, so the real states at the Fermi level may be quite different."]}, "run_times": {"relaxation_and_ground_state": ["r²SCAN single point, 7 runs: from 9 s (6 atoms, 147 k-points, spin-polarised) to 48 s (12 atoms, 288 k-points, spin-polarised, light settings) on 4 vCPUs (AMD EPYC), summing to 3.7 min.", "r²SCAN single point, 4 runs (spin-polarised): from 24 s (12 atoms, 288 k-points, light settings) to 66 s (12 atoms, 588 k-points) on 16 vCPUs (AMD EPYC), summing to 2.8 min.", "r²SCAN relaxation, 5 runs (spin-polarised): from 29 s (6 atoms, 1,200 k-points, 3 steps) to 1.9 min (12 atoms, 588 k-points, 4 steps) on 16 vCPUs (AMD EPYC), summing to 5.3 min.", "r²SCAN single point with band energies (12 atoms, 588 k-points, bands at 451 k-points, spin-polarised): 84 s on 16 vCPUs (AMD EPYC).", "r²SCAN single point with density of states (12 atoms, 144 k-points, 1,152-point k-mesh for the density of states, spin-polarised): 33 s on 16 vCPUs (AMD EPYC).", "r²SCAN+SOC single point with density of states (12 atoms, 144 k-points, 1,152-point k-mesh for the density of states): 4.5 min on 16 vCPUs (AMD EPYC).", "Together these used 4.1 vCPU-hours."]}}